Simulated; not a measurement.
{"formula": "Bi4O4ICl3", "space_group": "P4mm", "property": "Bader charges", "method": {"name": "r²SCAN+rVV10, with Bader's analysis of the density", "program": "our DFT code", "known_error": "In our tests on over 100 crystals, our DFT code's and VASP's mean charges of an element differed by 0.01 e in the median, and by about 0.3 e at most, in perchlorates, where our DFT code's match a calculation with all the electrons."}, "notes": ["Sites are numbered by element in the order of the structure's list, and are given only where an element's atoms differ by 0.05 e or more.", "A Bader charge is not an oxidation state: in a salt it's usually smaller, and in an alloy it also counts how the atoms share the space.", "Our own script averages the atoms' charges, and gives any maximum of the density on a bond between two like atoms of a non-metal or metalloid to those atoms.", "The values leave out spin–orbit coupling.", "The remaining notes are on the crystal's structure and ground state.", "The gap in r²SCAN+rVV10 is typically 20 to 30% too narrow, by our tests.", "With spin–orbit coupling a gap in r²SCAN+rVV10 is usually too narrow, so it needn't be nearer the real one than the gap without."], "caution": "The crystal's structure or ground state is in some doubt; see the notes after the results.", "values": {"mean_charges_e": {"Bi": 1.9, "O": -1.24, "I": -0.52, "Cl": -0.71}, "charges_of_unlike_sites_e": {"Bi1": 1.93, "Bi2": 1.94, "Bi3": 1.94, "Bi4": 1.78}, "mean_basin_volumes_Å3": {"Bi": 18.4, "O": 11.9, "I": 39.3, "Cl": 26.6}}, "structure": {"cell": {"a": 3.911, "c": 15.735}, "sites": [["Bi", "1a", 0, 0, 0], ["Bi", "1a", 0, 0, 0.4646], ["Bi", "1b", 0.5, 0.5, 0.1581], ["Bi", "1b", 0.5, 0.5, 0.6232], ["O", "2c", 0.5, 0, 0.0791], ["O", "2c", 0.5, 0, 0.5439], ["I", "1a", 0, 0, 0.742], ["Cl", "1a", 0, 0, 0.2423], ["Cl", "1b", 0.5, 0.5, 0.3805], ["Cl", "1b", 0.5, 0.5, 0.9151]], "relaxed_in": "r²SCAN+rVV10", "starting_structure": "a calculated one, made by putting other elements into a structure from the Materials Project or the Crystallography Open Database and relaxing it with the learned potential PET-OMat"}, "ground_state": {"method": "r²SCAN+rVV10", "program": "our DFT code", "energy_above_hull_meV_per_atom": 7, "magnetic_order": "none"}, "notes_on_the_results": {"notes": ["The remaining notes are on the crystal's structure and ground state.", "The crystal's relaxation moved far from the starting structure."]}, "run_times": {"this_property": ["Our DFT code, r²SCAN+rVV10 single point with Bader charges (12 atoms, 196 k-points): 57 s on 4 vCPUs (Intel Xeon)."]}}